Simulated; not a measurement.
{"formula": "SrCaMgF6", "space_group": "P-31c", "property": "large polarons", "method": {"name": "r²SCAN, by Fröhlich's model and Feynman's solution of it, from the band masses, the Born charges and the vibrations at Γ", "program": "dft", "known_error": "In our tests on six simple semiconductors and halides, the electrons' coupling lay within 20% of the value that follows from measurements in five (listed by Devreese, arXiv:cond-mat/0004497) and was half of it in CuCl (whose measured phonon we took from memory), and holes, edges of d or f bands and compounds of Pb, Bi or Po weren't tested."}, "notes": ["Masses are in electron masses, at the polar phonons' energy from each band edge, and α is the Fröhlich coupling. The model leaves out short-range forces, which can trap a carrier whatever its α.", "Here k is in the reciprocal vectors of the cell that is given.", "The remaining notes are on the crystal's structure and ground state.", "The gap of a halide in r²SCAN is typically 25 to 35% too narrow, by our tests."], "structure": {"cell": {"a": 5.596, "c": 10.064}, "sites": [["Sr", "2b", 0, 0, 0], ["Ca", "2c", "1/3", "2/3", 0.25], ["Mg", "2d", "2/3", "1/3", 0.25], ["F", "12i", 0.0335, 0.372, 0.6405]], "relaxed_in": "r²SCAN", "starting_structure": "a calculated one from the Alexandria database"}, "values": {"electron_frohlich_coupling": 5.4, "electron_polaron_binding_meV": 236, "electron_polaron_mass_m_e": 2.7, "hole_frohlich_coupling": null, "hole_polaron_binding_meV": null, "hole_polaron_mass_m_e": null, "mean_longitudinal_polar_phonon_meV": 40}, "ground_state": {"method": "r²SCAN", "program": "dft", "energy_above_hull_meV_per_atom": 79, "magnetic_order": "none"}, "notes_on_the_results": {"notes": ["ε∞ is 1.99 and ε₀ is 7.94, and 1/ε∞ − 1/ε₀, as a mean over directions, is 0.369. The longitudinal polar modes that screen most lie between 12 and 65 meV. One mean stands for them only roughly.", "Electrons, at Γ: the conductivity mass is 0.57, and α uses ⟨√m⟩² = 0.57. Summed over the polar modes, α is 5.40, and with a mean phonon of 40 meV the length √(ħ/2mω) is 12.9 Å. The polaron is bound by 236 meV, and its mass is 2.7.", "Holes, at a point near k = (0.21, 0, 0): the conductivity mass is 16, and α uses ⟨√m⟩² = 18. Summed over the polar modes, α is 28.29, and with a mean phonon of 42 meV the length √(ħ/2mω) is 2.3 Å. The polaron is bound by 3720 meV, and its mass is 340000. With the band's anisotropy, the coupling adds to the polaron's mass, to first order, as α = 43.99 would in a round band. By direction and band, the masses run from about 4.0 to 92 or more, so one mass stands for them only roughly. The polaron's binding and mass are unsure, since so strongly coupled a carrier may well trap itself and hop, which a large polaron's model doesn't describe. Many carriers would lie further from the edge than the band was followed, so the conductivity mass and the polaron's mass are rough. None of these numbers for the holes counts as a value, since in r²SCAN another valley at a point near k = (0.44, 0.12, 0.45), or a flat stretch of the band, lies within 0.05 eV of their edge, and the model leaves that out.", "Each band within 0.12 eV of an edge is calculated out to 0.4 Å⁻¹ from it, and interpolated smoothly between the calculated directions. The conductivity mass is from the carriers' mean squared speed in those bands, by Boltzmann's weights. Their kT is set to two fifths of the phonons' energy, so that a parabolic band's current would be carried at that energy.", "For the coupling and the range of masses, a band is taken as a parabola in each direction, which understates α and the polaron's mass where it flattens further out. Where it doesn't reach the phonons' energy, the parabola is fitted where it comes nearest to that, and is rough. In the coupling, a split-off band counts by its Boltzmann factor at 300 K, or is left out if it's over 0.04 eV away and flat in some direction. A polaron's mass is the conductivity mass times the factor that Feynman's whole solution gives for the ellipsoid that best fits its band."]}, "run_times": {"this_property": ["r²SCAN DFPT Γ-point phonons, permittivity and Born charges with their ground state (18 atoms, 48 k-points, further k-points of its own for the field's response): 51 s on 16 vCPUs (Intel Xeon).", "r²SCAN single point with band energies, 2 runs (18 atoms, 48 k-points): 11 s (bands at 56 k-points) and 12 s (bands at 204 k-points) on 16 vCPUs (Intel Xeon).", "r²SCAN single point with band energies, 3 runs (18 atoms, 48 k-points): from 12 s (bands at 1 k-point) to 18 s (bands at 21 k-points) on 4 vCPUs (Intel Xeon), summing to 45 s.", "Together these used 23 vCPU-minutes."]}}